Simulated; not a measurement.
{"formula": "Ag8TeSe6", "space_group": "Pmn2_1", "property": "band gap", "method": {"name": "HSE06, without phonons or spin–orbit coupling, but for the values that name the coupling", "program": "dft", "known_error": "In our tests on 80 compounds of Cu or Ag, HSE06 missed the measured gap by 0.35 eV on average, and was usually too narrow."}, "notes": ["HSE06's band edges were sought on its k-mesh, at points where the ground state's bands lie at or near their edges, and where its own levels pointed to a narrower gap. So a place that symmetry doesn't fix is usually taken from those bands, and is only rough.", "The change that spin–orbit coupling makes to the gap is from HSE06 made self-consistent with it.", "Coordinates of k are in the reciprocal axes of the conventional cell."], "structure": {"cell": {"a": 8.724, "b": 7.661, "c": 10.453}, "sites": [["Ag", "2a", 0, 0.0744, 0], ["Ag", "2a", 0, 0.2148, 0.4241], ["Ag", "4b", 0.2063, 0.0454, 0.215], ["Ag", "4b", 0.2221, 0.6698, 0.0964], ["Ag", "4b", 0.225, 0.5988, 0.8077], ["Te", "2a", 0, 0.7311, 0.4165], ["Se", "2a", 0, 0.3116, 0.1868], ["Se", "2a", 0, 0.4927, 0.5934], ["Se", "2a", 0, 0.7474, 0.9436], ["Se", "2a", 0, 0.9644, 0.5892], ["Se", "4b", 0.2001, 0.2374, 0.8386]], "relaxed_in": "r²SCAN", "starting_structure": "a calculated one from the Alexandria database"}, "values": {"band_gap_eV": 0.3, "gap_type": "indirect", "valence_top_at": "near k = (0.45, 0.03, 0.03)", "conduction_bottom_at": "Γ", "least_direct_gap_eV": 1.03, "least_direct_gap_at": "zone-boundary point k = (0.5, 0.5, 0)", "band_gap_with_spin_orbit_eV": 0.26, "least_direct_gap_with_spin_orbit_eV": 0.97}, "ground_state": {"method": "r²SCAN", "program": "dft", "energy_above_hull_meV_per_atom": 47, "band_gap_eV": 0.07, "band_gap_with_spin_orbit_eV": 0.0, "magnetic_order": "none"}, "run_times": {"this_property": ["HSE06 single point with band energies, 2 runs (30 atoms): 79 s (8 k-points, bands at 1 k-point) and 2.8 min (16 k-points, bands at 3 k-points) on 32 vCPUs (Intel Xeon).", "HSE06 single point (30 atoms, 16 k-points): 66 s on 32 vCPUs (Intel Xeon).", "HSE06+SOC single point with band energies (30 atoms, 8 k-points, bands at 1 k-point): 14 min on 32 vCPUs (Intel Xeon).", "Together these used 10 vCPU-hours."]}}